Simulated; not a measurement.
{"formula": "C30H24CoN8O10", "space_group": "P-1", "property": "magnetic ordering temperature, exchange couplings and magnons", "method": {"name": "r²SCAN linear response, with a classical Monte Carlo", "program": "The DFT code and UppASD 6.0.2", "known_error": "Our tests had too few crystals with such spins to give its error."}, "notes": ["These values belong to the calculated collinear order, which may well not be the real one, and another order would have others.", "The spins are turned slightly, with all the electrons free to relax, and the energy is mapped on E = −Σ J e·e over pairs of unit vectors, so a positive J favours parallel spins.", "The response is on a k-mesh of 48 points, with 742 empty bands and a smearing of 0.05 eV.", "The Curie–Weiss temperature is much rougher than an ordering temperature, and can have the wrong sign where couplings compete.", "With the same couplings, quantum spins S would have mean-field and Curie–Weiss temperatures (S + 1)/S times as large as these classical ones.", "An element's sites are numbered as they come in the structure.", "The remaining notes are on the crystal's structure and ground state.", "r²SCAN+rVV10 can choose the wrong magnetic order, or give one to a crystal that really has none."], "caution": "Some of these results are doubtful; see the notes after them.", "structure": {"cell": {"a": 8.642, "b": 9.522, "c": 9.723, "alpha": 95.85, "beta": 114.15, "gamma": 106.35}, "sites": [["Co", "1a", 0, 0, 0], ["C", "2i", 0.0013, 0.2828, 0.1453], ["C", "2i", 0.009, 0.3891, 0.2578], ["C", "2i", 0.036, 0.3572, 0.4008], ["C", "2i", 0.0468, 0.1203, 0.3062], ["C", "2i", 0.0623, 0.2227, 0.4272], ["C", "2i", 0.1639, 0.2546, 0.9073], ["C", "2i", 0.3402, 0.8665, 0.4962], ["C", "2i", 0.337, 0.3799, 0.948], ["C", "2i", 0.3544, 0.5249, 0.0103], ["C", "2i", 0.3792, 0.7542, 0.4337], ["C", "2i", 0.4072, 0.7873, 0.7284], ["C", "2i", 0.4357, 0.6532, 0.5221], ["C", "2i", 0.4473, 0.6719, 0.6731], ["C", "2i", 0.4652, 0.2011, 0.8616], ["C", "2i", 0.4833, 0.3545, 0.9368], ["O", "2i", 0.0167, 0.2641, 0.8171], ["O", "2i", 0.1824, 0.1521, 0.9815], ["O", "2i", 0.1968, 0.9607, 0.1538], ["O", "2i", 0.3128, 0.1226, 0.7495], ["O", "2i", 0.3959, 0.8348, 0.0847], ["N", "2i", 0.0164, 0.1488, 0.1666], ["N", "2i", 0.0399, 0.4547, 0.5228], ["N", "2i", 0.3549, 0.882, 0.6406], ["N", "2i", 0.4737, 0.5441, 0.4547], ["H", "2i", 0.0053, 0.5046, 0.7637], ["H", "2i", 0.0216, 0.6966, 0.9673], ["H", "2i", 0.0559, 0.0113, 0.3195], ["H", "2i", 0.091, 0.1972, 0.5393], ["H", "2i", 0.1313, 0.8671, 0.1773], ["H", "2i", 0.2826, 0.9331, 0.1219], ["H", "2i", 0.2429, 0.545, 0.0227], ["H", "2i", 0.2999, 0.9495, 0.4363], ["H", "2i", 0.332, -0.0245, 0.6876], ["H", "2i", 0.3676, 0.7421, 0.3176], ["H", "2i", 0.414, 0.8098, 0.8427], ["H", "2i", 0.5123, 0.4048, 0.2574]], "relaxed_in": "r²SCAN+rVV10", "starting_structure": "a measured one from the Crystallography Open Database"}, "values": {"curie_temperature_K": null}, "ground_state": {"method": "r²SCAN+rVV10", "program": "dft", "energy_above_hull_meV_per_atom": 250, "magnetic_order": "ferromagnetic", "kind_of_order_is_decided_in_this_method": false}, "notes_on_the_results": {"notes": ["None of the figures below is given as a value, since its spins lie on molecules or small clusters, whose atoms turn together, and the model takes each atom for a spin of its own.", "In this calculation it is an insulator, with a gap of 0.12 eV. That is judged on a k-mesh, between whose points so narrow a gap may close. Its spins are N4 0.50 μB, with what they induce around them.", "The chief couplings in meV, each with the first atom's number of such neighbours: N4–N4 +30.7 (1 at 1.31 Å), +0.02 (1 at 8.50 Å).", "All of one atom's couplings add up to: N4 +30.7 meV. The model fades them out between 7 and 14 Å, and each sum is of the faded ones, though the chief couplings are given whole.", "In the model this order is stable against every small turn, so no spiral, canting or other order lies lower.", "In a classical Monte Carlo (UppASD) it is disordered even at a twenty-fifth of the 119 K of mean field, so no ordering temperature or magnons are given. Its couplings of over a twentieth of the strongest join the spins only into small groups. The Curie–Weiss temperature is +119 K for these classical spins.", "The remaining notes are on the crystal's structure and ground state.", "Its volume ends 10% smaller than in the measured structure from which it began. The calculation leaves out thermal and zero-point expansion.", "An atom of Co has a shortest bond of 1.90 Å, against 2.07 in the starting structure. So it may have ended in a lower spin state than the real crystal's, and then the structure, moments and gap aren't the real one's.", "In r²SCAN+rVV10, a gap as narrow as this crystal's is often half the real one, or less."]}, "run_times": {"this_property": ["r²SCAN single point (73 atoms, 36 k-points, spin-polarised, light settings): 31 s on 16 vCPUs (AMD EPYC).", "r²SCAN single point with exchange couplings (73 atoms, 48 k-points, spin-polarised): 30 min on 32 vCPUs (Intel Xeon).", "UppASD, classical Heisenberg Monte Carlo temperature scan with the model's ground state and spin waves (2 spins and 31 couplings per cell, supercells of some thousands of spins): 7 s on 16 vCPUs (AMD EPYC).", "Together these used 16 vCPU-hours."]}}